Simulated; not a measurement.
{"formula": "CsK2Sn2Cl7", "space_group": "Imm2", "property": "Mössbauer parameters", "of": {"nucleus": "119Sn"}, "method": {"name": "r²SCAN+rVV10", "program": "dft", "known_error": "In our tests its isomer shifts missed 27 measured ones by 0.12 mm/s on average, and its splittings were typically a quarter off, and too large for tin(II)."}, "notes": ["The parameters are for atoms at rest. Velocities are for the γ ray of 23.87 keV. The splitting has the sign of eQVzz, for the excited level's tabulated quadrupole moment Q of −132 mb (Stone, IAEA, INDC(NDS)-0833, 2021).", "The isomer shift is against CaSnO₃ or SnO₂, from the density at the nucleus by a straight line that is fitted to the measured shifts of 27 sites. How well it ranks similar crystals hasn't been tested.", "Spin–orbit coupling is left out, which can move the gradients at and beside Sn. In our tests it moved some heavy elements' by next to nothing, and Bi's in Bi₂Se₃ by over half.", "The remaining notes are on the crystal's structure and ground state.", "The gap of a halide in r²SCAN+rVV10 is typically 25 to 35% too narrow, by our tests.", "With spin–orbit coupling a gap in r²SCAN+rVV10 is usually too narrow, so it needn't be nearer the real one than the gap without."], "caution": "The crystal's structure or ground state is in some doubt; see the notes after the results.", "values": {"sites": {"Sn": {"isomer_shift_mm_per_s": 3.85, "quadrupole_splitting_mm_per_s": 1.07, "Vzz_1e21_V_per_m2": -12.5, "asymmetry": 0.46, "Vzz_axis": "towards a neighbouring Cl"}}}, "structure": {"cell": {"a": 5.756, "b": 22.451, "c": 6.068}, "sites": [["Cs", "2a", 0, 0, 0], ["K", "4d", 0, 0.2631, 0.5752], ["Sn", "4d", 0, 0.3821, 1.0099], ["Cl", "2b", 0, 0.5, 0.9323], ["Cl", "4d", 0, 0.1167, 0.5278], ["Cl", "4d", 0, 0.2559, 1.0813], ["Cl", "4d", 0, 0.3991, 0.4189]], "relaxed_in": "r²SCAN+rVV10", "starting_structure": "a calculated one from the Alexandria database"}, "ground_state": {"method": "r²SCAN+rVV10", "program": "dft", "energy_above_hull_meV_per_atom": 50, "magnetic_order": "none"}, "notes_on_the_results": {"notes": ["By Löwdin's projections, Sn's valence shell holds 1.86 s and 1.45 p electrons, of which the p orbital along the axis of Vzz holds 0.53 electrons, and the two across it 0.46 each on average. These counts move charge from anions to cations, so they compare only between sites with like neighbours, and to about 0.03 electron. In our tests an imbalance of under 0.2 electron followed the gradient poorly. In a few test crystals an s electron was worth about +3.6 mm/s of shift, and a p electron −0.4.", "The remaining notes are on the crystal's structure and ground state.", "The crystal's relaxation moved far from the starting structure."]}, "run_times": {"this_property": ["r²SCAN+rVV10 single point with electric field gradients (12 atoms, 100 k-points): 50 s on 4 vCPUs (Intel Xeon).", "r²SCAN+rVV10 single point (12 atoms, 100 k-points): 76 s on 4 vCPUs (Intel Xeon).", "Together these used 8.4 vCPU-minutes."]}}